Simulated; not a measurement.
{"formula": "La2Hf2O7", "space_group": "Fd-3m", "property": "relaxed structure and ground state", "method": {"name": "revPBE+D3", "program": "dft", "in_general": "The crystal is relaxed with density functional theory in a plane-wave PAW code, using revPBE+D3, with spin. That is revPBE, a GGA functional, with the D3(BJ) correction for dispersion forces. DFT starts from a learned potential's guess (PET-MAD or PET-OMat) where that lies near the starting structure, and from the starting structure too where the guess goes far. A few collinear magnetic orders are tried wherever a moment survives, and the relaxation keeps the starting symmetry unless such an order lowers it. All this is at 0 K, for perfectly ordered crystals, without zero-point energy, spin–orbit coupling or a Hubbard U."}, "structure": {"origin_choice": 2, "cell": {"a": 10.78}, "sites": [["La", "16c", 0, 0, 0], ["Hf", "16d", 0.5, 0.5, 0.5], ["O", "8a", 0.125, 0.125, 0.125], ["O", "48f", 0.419, 0.125, 0.125]], "relaxed_in": "revPBE+D3", "starting_structure": "a calculated one from the Materials Project", "before_relaxation": {"space_group": "Fd-3m", "origin_choice": 2, "cell": {"a": 10.739}, "sites": [["La", "16c", 0, 0, 0], ["Hf", "16d", 0.5, 0.5, 0.5], ["O", "8a", 0.125, 0.125, 0.125], ["O", "48f", 0.4205, 0.125, 0.125]]}}, "values": {"volume_Å3_per_atom": 14.24, "density_g_per_cm3": 7.92, "formation_energy_eV_per_atom": -3.509, "band_gap_eV": 4.29, "least_direct_gap_eV": 4.36, "magnetic_order": "none"}, "notes_on_the_results": {"notes": ["Relaxed La₂Hf₂O₇: space group Fd-3m, 22 atoms in the primitive cell, 14.24 Å³ per atom, 7.92 g/cm³", "Neighbours: La has 8 O (2 at 2.33 and 6 at 2.64 Å, the nearest two 180° apart). Hf has 6 O at 2.10 Å [HfO₆ octahedron, angles 83 to 97°]. O1 has 4 La at 2.33 Å. O2 has 2 Hf at 2.10 Å (131° apart) and 2 La at 2.64 Å. The shortest La–La distance is 3.81 Å, La–Hf 3.81 Å and Hf–Hf 3.81 Å.", "Formation energy: −3.509 eV per atom, from double hcp La (space group P6_3/mmc), hcp Hf (space group P6_3/mmc) and O₂ molecules.", "Magnetism: no moments survive from a start with parallel spins.", "Band gap (revPBE+D3): 4.29 eV, indirect, from Γ to a point near k = (0.89, 0, 0). The least direct gap is 4.36 eV, at X. Here k is in the reciprocal axes of the conventional cell."]}, "run_times": {"this_calculation": ["The learned potential PET-MAD, first guess at the structure, which DFT may not use (22 atoms): 8 s on 4 vCPUs (AMD EPYC).", "revPBE+D3 single point, 2 runs (22 atoms): 13 s (5×5×5 k-mesh) and 15 s (3×3×3 k-mesh, spin-polarised) on 4 vCPUs (Intel Xeon).", "revPBE+D3 relaxation (22 atoms, 3×3×3 k-mesh, 5 steps): 14 s on 4 vCPUs (Intel Xeon).", "revPBE+D3 single point with band energies, 3 runs (22 atoms, 3×3×3 k-mesh): from 10 s (bands at 5 k-points) to 15 s (bands at 21 k-points) on 4 vCPUs (Intel Xeon), summing to 38 s.", "s-dftd3, D3 dispersion energies at several volumes (22 atoms): 1 s on 4 vCPUs (AMD EPYC).", "Together these used 5.9 vCPU-minutes."]}}